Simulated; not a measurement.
{"series": "on several surfaces: first MoO₂Cl₂ binds at X–H and loses Cl as HCl; and in this step H₂O replaces the grafted group's Cl with OH, releasing HCl", "what_changes": "the surface", "about": "These values are gathered from the members' own records, and the series may have further members that aren't given here. A pair of members is compared in the methods that have both. The methods disagree on it if two put it in opposite orders, each by more than any stated margin, and it's otherwise too close to tell if one is within that margin. Signs are counted likewise. A percentage is null where the mean size is within the margin. Agreement between methods doesn't show that they're right.", "quantities": [{"quantity": "the largest rise on the whole way from the reactants to the products, any desorption included, in eV", "methods_and_checks": ["Plane-wave PAW DFT on slabs in the DFT code, with no zero-point terms. A learned potential proposed the structures, r²SCAN+rVV10 converged them, and any other method is a single point on those. This sort of step missed our check against measurements. Against 4 measured apparent activation energies, of silanes with silica's OH and of water with Al–CH₃, with zero-point terms added, r²SCAN+rVV10 was off by 0.27 eV on average (31% of their mean size), and too low in 2. On the same structures the error was 0.26 eV (30%) in HSE06-D3(BJ), 0.28 eV (33%) in rev-vdW-DF2, 0.48 eV (56%) in RPBE. Of 5 differences over 0.3 eV between those cases, r²SCAN+rVV10 had the right sign in 3, and was off by 0.45 eV (55%) on average. One reference was measured in supercritical CO₂, and one is our slope through two measured rates. No barrier of a metal precursor, or on a nitride, was checked. As a rough test of energies, one molecule's ligand exchanges in r²SCAN+rVV10 released this share of a whole cycle's measured heat, which includes the film's condensation: 72% for Al₂O₃. RPBE has no dispersion term, so can put a state that dispersion binds, as it does a large adsorbed molecule, far too high. The methods' agreement is therefore also counted without it."], "members": [{"member": "amorphous InGaZnO₄ with 6.9 OH per nm²", "note": "No saddle was found. Its own record lists a doubt. It counts from the gas bound at another site. Its path starts with a bond already parted, so its barrier may be only a later part's. It lies at whichever site of one amorphous patch its own search chose, so a difference from another member can be that of their sites.", "r²SCAN+rVV10": 1.52, "HSE06-D3(BJ)": 1.53, "rev-vdW-DF2": 1.29, "RPBE": 0.83, "ωB97M-V": 1.45}, {"member": "hydroxylated monoclinic HfO₂(-111), with 2.3 terminal OH and 2.3 bridging OH per nm²", "note": "Its own record lists a doubt. It counts from the gas bound at another site.", "r²SCAN+rVV10": 1.77, "HSE06-D3(BJ)": 1.75, "rev-vdW-DF2": 1.65, "RPBE": 1.51, "ωB97M-V": 1.81}], "agreement": {"margin": 0.03, "all methods but RPBE": {"on_each_member's_sign": {"agree": 2, "disagree": 0}, "on_each_pair's_order": {"agree": 1, "disagree": 0}}, "all methods": {"on_each_member's_sign": {"agree": 2, "disagree": 0}, "on_each_pair's_order": {"agree": 1, "disagree": 0}}, "HSE06-D3(BJ) against r²SCAN+rVV10": {"on_each_member's_sign": {"agree": 2, "disagree": 0}, "on_each_pair's_order": {"agree": 1, "disagree": 0}, "mean_difference": -0.005, "mean_absolute_difference_as_percent_of_the_mean_size": 0.9, "mean_absolute_difference_in_changes_between_members_as_percent_of_their_mean_size": 12.0}, "rev-vdW-DF2 against r²SCAN+rVV10": {"on_each_member's_sign": {"agree": 2, "disagree": 0}, "on_each_pair's_order": {"agree": 1, "disagree": 0}, "mean_difference": -0.175, "mean_absolute_difference_as_percent_of_the_mean_size": 10.6, "mean_absolute_difference_in_changes_between_members_as_percent_of_their_mean_size": 44.0}, "ωB97M-V against r²SCAN+rVV10": {"on_each_member's_sign": {"agree": 2, "disagree": 0}, "on_each_pair's_order": {"agree": 1, "disagree": 0}, "mean_difference": -0.015, "mean_absolute_difference_as_percent_of_the_mean_size": 3.3, "mean_absolute_difference_in_changes_between_members_as_percent_of_their_mean_size": 44.0}, "RPBE against r²SCAN+rVV10": {"on_each_member's_sign": {"agree": 2, "disagree": 0}, "on_each_pair's_order": {"agree": 1, "disagree": 0}, "mean_difference": -0.475, "mean_absolute_difference_as_percent_of_the_mean_size": 28.9, "mean_absolute_difference_in_changes_between_members_as_percent_of_their_mean_size": 172.0}}}, {"quantity": "the adsorption energy, in eV", "methods_and_checks": ["Plane-wave PAW DFT on slabs in the DFT code, with no zero-point terms. A learned potential proposed the structures, r²SCAN+rVV10 converged them, and any other method is a single point on those. This sort of step missed our check against measurements. Against 4 measured apparent activation energies, of silanes with silica's OH and of water with Al–CH₃, with zero-point terms added, r²SCAN+rVV10 was off by 0.27 eV on average (31% of their mean size), and too low in 2. On the same structures the error was 0.26 eV (30%) in HSE06-D3(BJ), 0.28 eV (33%) in rev-vdW-DF2, 0.48 eV (56%) in RPBE. Of 5 differences over 0.3 eV between those cases, r²SCAN+rVV10 had the right sign in 3, and was off by 0.45 eV (55%) on average. One reference was measured in supercritical CO₂, and one is our slope through two measured rates. No barrier of a metal precursor, or on a nitride, was checked. As a rough test of energies, one molecule's ligand exchanges in r²SCAN+rVV10 released this share of a whole cycle's measured heat, which includes the film's condensation: 72% for Al₂O₃. RPBE has no dispersion term, so can put a state that dispersion binds, as it does a large adsorbed molecule, far too high. The methods' agreement is therefore also counted without it."], "members": [{"member": "amorphous InGaZnO₄ with 6.9 OH per nm²", "note": "Its own record lists a doubt. Its path starts with a bond already parted, so its barrier may be only a later part's. It lies at whichever site of one amorphous patch its own search chose, so a difference from another member can be that of their sites.", "r²SCAN+rVV10": -1.18, "HSE06-D3(BJ)": -1.1, "rev-vdW-DF2": -0.98, "RPBE": -0.47, "ωB97M-V": -1.11}, {"member": "hydroxylated monoclinic HfO₂(-111), with 2.3 terminal OH and 2.3 bridging OH per nm²", "note": "Its own record lists a doubt.", "r²SCAN+rVV10": -1.48, "HSE06-D3(BJ)": -1.38, "rev-vdW-DF2": -1.28, "RPBE": -0.76, "ωB97M-V": -1.42}], "agreement": {"margin": 0.03, "all methods but RPBE": {"on_each_member's_sign": {"agree": 2, "disagree": 0}, "on_each_pair's_order": {"agree": 1, "disagree": 0}}, "all methods": {"on_each_member's_sign": {"agree": 2, "disagree": 0}, "on_each_pair's_order": {"agree": 1, "disagree": 0}}, "HSE06-D3(BJ) against r²SCAN+rVV10": {"on_each_member's_sign": {"agree": 2, "disagree": 0}, "on_each_pair's_order": {"agree": 1, "disagree": 0}, "mean_difference": 0.09, "mean_absolute_difference_as_percent_of_the_mean_size": 6.8, "mean_absolute_difference_in_changes_between_members_as_percent_of_their_mean_size": 6.7}, "rev-vdW-DF2 against r²SCAN+rVV10": {"on_each_member's_sign": {"agree": 2, "disagree": 0}, "on_each_pair's_order": {"agree": 1, "disagree": 0}, "mean_difference": 0.2, "mean_absolute_difference_as_percent_of_the_mean_size": 15.0, "mean_absolute_difference_in_changes_between_members_as_percent_of_their_mean_size": 0.0}, "ωB97M-V against r²SCAN+rVV10": {"on_each_member's_sign": {"agree": 2, "disagree": 0}, "on_each_pair's_order": {"agree": 1, "disagree": 0}, "mean_difference": 0.065, "mean_absolute_difference_as_percent_of_the_mean_size": 4.9, "mean_absolute_difference_in_changes_between_members_as_percent_of_their_mean_size": 3.3}, "RPBE against r²SCAN+rVV10": {"on_each_member's_sign": {"agree": 2, "disagree": 0}, "on_each_pair's_order": {"agree": 1, "disagree": 0}, "mean_difference": 0.715, "mean_absolute_difference_as_percent_of_the_mean_size": 53.8, "mean_absolute_difference_in_changes_between_members_as_percent_of_their_mean_size": 3.3}}}, {"quantity": "the reaction energy, in eV", "methods_and_checks": ["Plane-wave PAW DFT on slabs in the DFT code, with no zero-point terms. A learned potential proposed the structures, r²SCAN+rVV10 converged them, and any other method is a single point on those. This sort of step missed our check against measurements. Against 4 measured apparent activation energies, of silanes with silica's OH and of water with Al–CH₃, with zero-point terms added, r²SCAN+rVV10 was off by 0.27 eV on average (31% of their mean size), and too low in 2. On the same structures the error was 0.26 eV (30%) in HSE06-D3(BJ), 0.28 eV (33%) in rev-vdW-DF2, 0.48 eV (56%) in RPBE. Of 5 differences over 0.3 eV between those cases, r²SCAN+rVV10 had the right sign in 3, and was off by 0.45 eV (55%) on average. One reference was measured in supercritical CO₂, and one is our slope through two measured rates. No barrier of a metal precursor, or on a nitride, was checked. As a rough test of energies, one molecule's ligand exchanges in r²SCAN+rVV10 released this share of a whole cycle's measured heat, which includes the film's condensation: 72% for Al₂O₃. RPBE has no dispersion term, so can put a state that dispersion binds, as it does a large adsorbed molecule, far too high. The methods' agreement is therefore also counted without it."], "members": [{"member": "amorphous InGaZnO₄ with 6.9 OH per nm²", "note": "Its own record lists a doubt. Its path starts with a bond already parted, so its barrier may be only a later part's. It lies at whichever site of one amorphous patch its own search chose, so a difference from another member can be that of their sites.", "r²SCAN+rVV10": 0.22, "HSE06-D3(BJ)": 0.26, "rev-vdW-DF2": 0.12, "RPBE": 0.01, "ωB97M-V": 0.32}, {"member": "hydroxylated monoclinic HfO₂(-111), with 2.3 terminal OH and 2.3 bridging OH per nm²", "note": "Its own record lists a doubt.", "r²SCAN+rVV10": 0.28, "HSE06-D3(BJ)": 0.34, "rev-vdW-DF2": 0.27, "RPBE": 0.31, "ωB97M-V": 0.24}], "agreement": {"margin": 0.03, "all methods but RPBE": {"on_each_member's_sign": {"agree": 2, "disagree": 0}, "on_each_pair's_order": {"agree": 0, "disagree": 1}}, "all methods": {"on_each_member's_sign": {"agree": 1, "disagree": 0, "too_close_to_tell": 1}, "on_each_pair's_order": {"agree": 0, "disagree": 1}}, "HSE06-D3(BJ) against r²SCAN+rVV10": {"on_each_member's_sign": {"agree": 2, "disagree": 0}, "on_each_pair's_order": {"agree": 1, "disagree": 0}, "mean_difference": 0.05, "mean_absolute_difference_as_percent_of_the_mean_size": 20.0, "mean_absolute_difference_in_changes_between_members_as_percent_of_their_mean_size": 33.3}, "rev-vdW-DF2 against r²SCAN+rVV10": {"on_each_member's_sign": {"agree": 2, "disagree": 0}, "on_each_pair's_order": {"agree": 1, "disagree": 0}, "mean_difference": -0.055, "mean_absolute_difference_as_percent_of_the_mean_size": 22.0, "mean_absolute_difference_in_changes_between_members_as_percent_of_their_mean_size": 150.0}, "ωB97M-V against r²SCAN+rVV10": {"on_each_member's_sign": {"agree": 2, "disagree": 0}, "on_each_pair's_order": {"agree": 0, "disagree": 1}, "mean_difference": 0.03, "mean_absolute_difference_as_percent_of_the_mean_size": 28.0, "mean_absolute_difference_in_changes_between_members_as_percent_of_their_mean_size": 233.3}, "RPBE against r²SCAN+rVV10": {"on_each_member's_sign": {"agree": 1, "disagree": 0, "too_close_to_tell": 1}, "on_each_pair's_order": {"agree": 1, "disagree": 0}, "mean_difference": -0.09, "mean_absolute_difference_as_percent_of_the_mean_size": 48.0, "mean_absolute_difference_in_changes_between_members_as_percent_of_their_mean_size": 400.0}}}]}